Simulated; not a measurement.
{"material": "Co(0001) on TaN-ended TaN(11−21) (ε-TaN structure)", "family": "metal films on ceramics with which they would react", "design": {"metal": "Co(0001)", "substrate": "epsilon-TaN(11-21):TaN"}, "interface": "Co(0001) on TaN-ended TaN(11−21) (ε-TaN structure)", "metal_structure": "hcp", "model": "A clean film on a clean face, at 0 K. It is strained to a common cell with at least six of its atoms to a layer, and never to a smaller one or a multiple of that, even where the two lattices match, so it usually meets the face at many different sites. The work of adhesion is the work to part them, or twice the metal's surface energy if that is less. The contact angle follows from it by the Young–Dupré equation.", "method": "r²SCAN+rVV10 with PAW at 450 eV, in the DFT code. The learned potential PET-MAD searched for the face's reconstruction and the film's placing, and DFT relaxed the lowest that it found, with the ceramic's lower half held and the film's outer layers rigid. There is no dipole correction. Each material's crystal and surface energy, and an insulator's band edges, were calculated once beforehand, and aren't among this design's timed runs.", "check_against_measurements": {"summary": "This method failed its check. On 45 pairs that would react, changes in the work of adhesion were 1.3 J/m² from those of liquid drops, mostly read at second hand, where 0.45 was allowed and predicting none gives 0.94. Under half of the large changes had the right sign. The drops' works were divided by 0.78, for temperature. A real drop lies on the products of its reaction, while this film lies on the unreacted crystal. The angle was not scored, and the height and any barrier are unchecked.", "properties": {}}, "known_limit": "The work to part is the strained film's, while the metal's surface energy is the unstrained one. The contact angle, the cap on the work of adhesion and any interface energy therefore mix the two, and may be biased where the strain changes the film's area by over 5%, as it does in this cell. The size of that bias wasn't calculated.", "warnings": ["This face's ending names its highest atoms, or an ionic crystal's highest cation, which needn't make up its whole outer plane.", "The pair was screened for reactions by a potential with no spin, which can miss this metal's."], "work_of_adhesion_J_per_m2": 3.44, "work_to_part_J_per_m2": 3.44, "work_to_part_before_sides_relax_J_per_m2": 4.46, "work_to_part_by_PET_MAD_J_per_m2": 3.93, "given_back_as_sides_relax_J_per_m2": {"film": 0.72, "ceramic": 0.29}, "contact_angle_degrees": 69, "metal_surface_energy_J_per_m2": 2.55, "ceramic_surface_energy_mean_of_both_faces_J_per_m2": 3.29, "first_layer_above_highest_ceramic_atom_angstrom": 1.78, "first_layer_to_nearest_ceramic_atom": {"Co–Ta": {"least_angstrom": 2.41, "mean_angstrom": 2.62, "film_atoms": 12, "film_atoms_near_the_least": 10, "near_means_within_angstrom": 0.35}, "Co–N": {"least_angstrom": 1.96, "mean_angstrom": 2.5, "film_atoms": 12, "film_atoms_near_the_least": 7, "near_means_within_angstrom": 0.35}}, "in_the_top_angstrom_of_a_cell_of_the_bare_face": "3 N and 3 Ta", "area_angstrom2": 70.0, "film_principal_strains": [0.0534, 0.0527], "angle_as_laid_between_film_shortest_in_plane_bond_and_face_shortest_repeat_degrees": 10.9, "k_mesh": [3, 3, 1], "crystals": ["TaN is indexed in P-62m, with a = 5.189 Å, c = 2.904 Å, as DFT relaxed it. It started from the Crystallography Open Database's entry 2106407, which PET-MAD relaxed first."], "structure_relaxed_by_PET_MAD": {"cell_angstrom": [[5.101, 5.886, 0.0], [-6.792, 5.886, 0.0], [0.0, 0.0, 27.463]], "elements": ["Ta", "Ta", "N", "N", "N", "N", "N", "N", "Ta", "Ta", "Ta", "Ta", "Ta", "Ta", "N", "N", "N", "N", "N", "N", "Ta", "Ta", "Ta", "Ta", "Ta", "Ta", "N", "N", "N", "N", "N", "N", "Ta", "Ta", "Ta", "Ta", "Ta", "Ta", "N", "N", "N", "N", "N", "N", "Ta", "Ta", "Ta", "Ta", "Ta", "Ta", "N", "N", "N", "N", "N", "N", "Ta", "Ta", "Ta", "Ta", "Co", "Co", "Co", "Co", "Co", "Co", "Co", "Co", "Co", "Co", "Co", "Co", "Co", "Co", "Co", "Co", "Co", "Co", "Co", "Co", "Co", "Co", "Co", "Co", "Co", "Co", "Co", "Co", "Co", "Co", "Co", "Co", "Co", "Co", "Co", "Co", "Co", "Co", "Co", "Co", "Co", "Co", "Co", "Co", "Co", "Co", "Co", "Co"], "positions_angstrom": [[-2.614, 10.348, 6.257], [-1.768, 4.462, 6.257], [1.261, 1.68, 6.33], [0.416, 7.566, 6.33], [-1.729, 2.735, 5.5], [-2.574, 8.621, 5.5], [-3.124, 5.948, 6.574], [2.823, 5.948, 6.574], [-1.584, 7.543, 6.729], [-0.738, 1.657, 6.729], [0.792, 5.702, 6.825], [-5.154, 5.702, 6.825], [2.24, 2.652, 7.735], [1.394, 8.538, 7.735], [-1.734, 11.696, 8.11], [-0.888, 5.81, 8.11], [-2.775, 7.854, 8.535], [-1.929, 1.968, 8.535], [1.384, 4.321, 8.486], [-4.562, 4.321, 8.486], [-1.524, 9.669, 8.735], [-0.678, 3.783, 8.735], [3.004, 5.746, 8.731], [-2.943, 5.746, 8.731], [0.846, 0.976, 9.685], [0.0, 6.862, 9.685], [3.655, 4.224, 10.133], [-2.288, 4.228, 10.148], [-4.178, 6.244, 10.439], [1.757, 6.245, 10.458], [-0.011, 2.624, 10.442], [-0.848, 8.508, 10.46], [1.578, 4.091, 10.67], [-4.364, 4.087, 10.68], [-2.961, 8.023, 10.672], [-2.128, 2.136, 10.676], [-2.25, 11.113, 11.65], [-1.416, 5.243, 11.667], [-4.532, 8.504, 12.131], [1.429, 8.492, 12.189], [0.369, 4.574, 12.378], [-0.47, 10.47, 12.383], [-2.315, 6.909, 12.395], [3.63, 6.885, 12.346], [0.148, 2.439, 12.575], [-0.68, 8.312, 12.606], [-4.407, 6.403, 12.577], [1.536, 6.362, 12.62], [-3.601, 9.51, 13.671], [-2.829, 3.66, 13.764], [0.825, 0.982, 14.012], [-0.094, 6.768, 14.077], [-1.789, 8.857, 14.281], [-1.021, 2.909, 14.269], [2.196, 5.303, 14.386], [-3.778, 5.379, 14.286], [0.054, 4.715, 14.529], [-0.717, 10.666, 14.529], [-2.189, 6.73, 14.559], [3.863, 6.654, 14.442], [-2.336, 11.33, 16.509], [-2.976, 14.401, 16.161], [1.248, 8.953, 16.14], [0.999, 11.448, 16.174], [-0.72, 13.164, 15.949], [-1.315, 16.256, 16.849], [3.196, 10.758, 16.309], [1.523, 13.774, 16.317], [0.801, 15.95, 16.018], [-4.61, 12.451, 16.206], [4.971, 12.805, 16.079], [-1.42, 8.914, 16.17], [-0.789, 10.666, 17.976], [-1.958, 13.246, 18.041], [-4.45, 13.758, 18.067], [1.554, 10.311, 18.107], [0.544, 12.642, 18.09], [-0.011, 14.895, 18.025], [-2.894, 15.593, 18.237], [3.143, 12.553, 17.878], [2.375, 15.019, 18.063], [-3.925, 11.228, 18.145], [-1.092, 17.938, 18.188], [-0.213, 8.363, 18.072], [-2.231, 11.781, 19.959], [-3.079, 14.234, 19.959], [1.165, 8.838, 19.959], [0.317, 11.291, 19.959], [-0.531, 13.743, 19.959], [-1.379, 16.196, 19.959], [2.865, 10.8, 19.959], [2.017, 13.253, 19.959], [1.169, 15.705, 19.959], [-4.78, 12.272, 19.959], [4.565, 12.762, 19.959], [-1.384, 9.329, 19.959], [-1.099, 10.8, 21.963], [-1.947, 13.253, 21.963], [-4.495, 13.743, 21.963], [1.449, 10.31, 21.963], [0.601, 12.762, 21.963], [-0.247, 15.215, 21.963], [-2.795, 15.705, 21.963], [3.149, 12.272, 21.963], [2.301, 14.724, 21.963], [-3.648, 11.291, 21.963], [-1.095, 17.667, 21.963], [-0.252, 8.348, 21.963]]}, "structure_relaxed_by_DFT": {"cell_angstrom": [[5.101, 5.886, 0.0], [-6.792, 5.886, 0.0], [0.0, 0.0, 27.463]], "elements": ["Ta", "Ta", "N", "N", "N", "N", "N", "N", "Ta", "Ta", "Ta", "Ta", "Ta", "Ta", "N", "N", "N", "N", "N", "N", "Ta", "Ta", "Ta", "Ta", "Ta", "Ta", "N", "N", "N", "N", "N", "N", "Ta", "Ta", "Ta", "Ta", "Ta", "Ta", "N", "N", "N", "N", "N", "N", "Ta", "Ta", "Ta", "Ta", "Ta", "Ta", "N", "N", "N", "N", "N", "N", "Ta", "Ta", "Ta", "Ta", "Co", "Co", "Co", "Co", "Co", "Co", "Co", "Co", "Co", "Co", "Co", "Co", "Co", "Co", "Co", "Co", "Co", "Co", "Co", "Co", "Co", "Co", "Co", "Co", "Co", "Co", "Co", "Co", "Co", "Co", "Co", "Co", "Co", "Co", "Co", "Co", "Co", "Co", "Co", "Co", "Co", "Co", "Co", "Co", "Co", "Co", "Co", "Co"], "positions_angstrom": [[-2.614, 10.348, 6.257], [-1.768, 4.462, 6.257], [1.261, 1.68, 6.33], [0.416, 7.566, 6.33], [-1.729, 2.735, 5.5], [-2.574, 8.621, 5.5], [-3.124, 5.948, 6.574], [2.823, 5.948, 6.574], [-1.584, 7.543, 6.729], [-0.738, 1.657, 6.729], [0.792, 5.702, 6.825], [-5.154, 5.702, 6.825], [2.24, 2.652, 7.735], [1.394, 8.538, 7.735], [-1.734, 11.696, 8.11], [-0.888, 5.81, 8.11], [-2.775, 7.854, 8.535], [-1.929, 1.968, 8.535], [1.384, 4.321, 8.486], [-4.562, 4.321, 8.486], [-1.524, 9.669, 8.735], [-0.678, 3.783, 8.735], [3.004, 5.746, 8.731], [-2.943, 5.746, 8.731], [0.846, 0.976, 9.685], [0.0, 6.862, 9.685], [3.648, 4.213, 10.104], [-2.298, 4.216, 10.12], [-4.173, 6.235, 10.445], [1.761, 6.231, 10.458], [-0.024, 2.622, 10.458], [-0.858, 8.511, 10.472], [1.571, 4.081, 10.659], [-4.369, 4.085, 10.672], [-2.969, 8.015, 10.664], [-2.137, 2.127, 10.669], [-2.249, 11.104, 11.627], [-1.418, 5.231, 11.649], [-4.547, 8.475, 12.094], [1.416, 8.476, 12.145], [0.371, 4.564, 12.354], [-0.465, 10.468, 12.377], [-2.309, 6.915, 12.359], [3.631, 6.889, 12.333], [0.142, 2.422, 12.584], [-0.675, 8.311, 12.603], [-4.416, 6.393, 12.58], [1.527, 6.356, 12.608], [-3.596, 9.508, 13.599], [-2.815, 3.66, 13.699], [0.796, 0.945, 13.984], [-0.096, 6.754, 14.017], [-1.784, 8.865, 14.254], [-1.016, 2.927, 14.279], [2.206, 5.308, 14.332], [-3.754, 5.384, 14.279], [0.098, 4.709, 14.512], [-0.689, 10.651, 14.536], [-2.182, 6.741, 14.499], [3.842, 6.657, 14.433], [-2.401, 11.36, 16.637], [-3.109, 14.351, 16.224], [1.118, 8.958, 16.212], [1.187, 11.409, 16.224], [-0.745, 13.108, 16.107], [-1.14, 16.142, 16.853], [3.408, 10.852, 16.518], [1.458, 13.743, 16.431], [0.943, 15.871, 16.019], [-4.78, 12.318, 16.257], [4.875, 12.762, 16.14], [-1.568, 8.882, 16.2], [-0.639, 10.653, 17.834], [-2.016, 13.093, 18.2], [-4.502, 13.688, 18.141], [1.692, 10.183, 18.211], [0.63, 12.545, 18.281], [-0.058, 14.757, 18.191], [-2.719, 15.438, 18.344], [3.02, 12.7, 17.965], [2.421, 15.157, 18.211], [-4.141, 11.201, 18.237], [-1.318, 17.821, 18.294], [-0.178, 8.354, 18.143], [-2.298, 11.716, 20.168], [-3.146, 14.169, 20.168], [1.098, 8.773, 20.168], [0.25, 11.226, 20.168], [-0.598, 13.678, 20.168], [-1.446, 16.131, 20.168], [2.798, 10.735, 20.168], [1.95, 13.188, 20.168], [1.103, 15.64, 20.168], [-4.846, 12.207, 20.168], [4.499, 12.697, 20.168], [-1.45, 9.264, 20.168], [-1.166, 10.735, 22.172], [-2.014, 13.188, 22.172], [-4.562, 13.678, 22.172], [1.382, 10.245, 22.172], [0.534, 12.697, 22.172], [-0.314, 15.15, 22.172], [-2.862, 15.64, 22.172], [3.082, 12.207, 22.172], [2.235, 14.659, 22.172], [-3.714, 11.226, 22.172], [-1.161, 17.602, 22.172], [-0.318, 8.283, 22.172]]}, "notes_on_the_results": {"warnings": ["By PET-MAD's energies of known phases, these two would react, by 0.04 eV an atom. This is their contact before any new phase has grown."]}, "run_times": ["search of a film's placings with PET-MAD (108 atoms): 114 s on 16 vCPUs (AMD EPYC).", "r²SCAN+rVV10 relaxation of a slab (108 atoms): 1,406 s on 60 vCPUs (Intel Xeon).", "r²SCAN+rVV10 relaxation of a slab, 4 runs (48 to 60 atoms): 68 to 1,572 s each on 16 vCPUs (AMD EPYC, Intel Xeon)."]}